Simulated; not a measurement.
{"formula": "Sr12Al14O33", "space_group": "I-4", "property": "band gap under pressure", "method": {"name": "r²SCAN, from cells of slightly less and more volume with the shape and atoms relaxed, at 0 K", "program": "dft", "known_error": "In our tests of r²SCAN on nine mostly stiff crystals without moments, the gap's dE/d ln V was on average 1.0 eV from the measured one and its dE/dP 7 meV per GPa, though a soft crystal's error per GPa can be many times that."}, "notes": ["The remaining notes are on the crystal's structure and ground state.", "The gap in r²SCAN is typically 20 to 30% too narrow, by our tests."], "caution": "Some of these results are doubtful; see the notes after them.", "structure": {"cell": {"a": 12.345, "c": 12.265}, "sites": [["Sr", "4e", 0, 0, 0.3147], ["Sr", "4f", 0, 0.5, 0.5199], ["Sr", "8g", 0.1054, 0.2427, 0.1176], ["Sr", "8g", 0.1392, 0.7598, 0.6214], ["Al", "2a", 0, 0, 0], ["Al", "2c", 0, 0.5, 0.25], ["Al", "8g", 0.0127, 0.766, 0.8553], ["Al", "8g", 0.0187, 0.7299, 0.3889], ["Al", "8g", 0.1269, 0.2514, 0.6236], ["O", "2b", 0, 0, 0.5], ["O", "8g", 0.0366, 0.2044, 0.7231], ["O", "8g", 0.0415, 0.2977, 0.5182], ["O", "8g", 0.0412, 0.8902, 0.9193], ["O", "8g", 0.0513, 0.598, 0.34], ["O", "8g", 0.0701, 0.3182, 0.9314], ["O", "8g", 0.0631, 0.1957, 0.3035], ["O", "8g", 0.1439, 0.7114, 0.8285], ["O", "8g", 0.1511, 0.7805, 0.4169]], "relaxed_in": "r²SCAN", "starting_structure": "a calculated one from the Materials Project"}, "values": {"gap_slope_with_pressure_meV_per_GPa": null, "gap_slope_with_log_volume_eV": null, "least_direct_gap_slope_with_log_volume_eV": null, "hydrostatic_bulk_modulus_GPa": 97.4}, "ground_state": {"method": "r²SCAN", "program": "dft", "energy_above_hull_meV_per_atom": 18, "band_gap_eV": 1.94, "magnetic_order": "none"}, "notes_on_the_results": {"notes": ["With 2% less and more volume (steps of 0.02 in ln V), and the shape and atoms relaxed, the pressure changes by +2.00 and −1.89 GPa, which is a bulk modulus of 97.4 GPa. Each 1% of volume changes a by 0.34% and c by 0.32%.", "The r²SCAN gap changes by +56 meV when squeezed and by −38 meV when stretched. Those make no single slope. The squeezed side alone gives a dE/d ln V of −2.80 eV and the stretched side −1.88, and neither counts as a result.", "The least direct gap changes by +56 meV when squeezed and by −38 meV when stretched. Those make no single slope. The squeezed side alone gives a dE/d ln V of −2.80 eV and the stretched side −1.88, and neither counts as a result.", "Its elastic constants didn't settle whether the structure is mechanically stable, and these results are for it with its symmetry kept."]}, "run_times": {"this_property": ["r²SCAN relaxation in a fixed cell, 5 runs (59 atoms, 45 k-points): from 44 s to 2.0 min (both of those: 3 steps) on 16 vCPUs, summing to 6.0 min.", "r²SCAN single point with band energies, 3 runs (59 atoms, 16 k-points, bands at 31 k-points): 44 to 46 s each on 16 vCPUs (AMD EPYC), summing to 2.2 min.", "Together these used 2.2 vCPU-hours."]}}